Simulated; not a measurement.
{"material": "HfO2 with Ce on 18.8% of the cation sites, stress-free", "wanted": "its permittivity, stiffness and piezoelectric constants", "series": ["Fluorite oxides with 6 Ce on cation sites, in a cell of 32 formula units, stress-free: the host changes", "HfO2 with 6 X on cation sites, in a cell of 32 formula units, stress-free: the element X changes", "HfO2 with n Ce on cation sites, in a cell of 32 formula units, stress-free: the number n changes"], "method": "Plane-wave PAW DFT in our DFT code, at 0 K, in a neutral periodic cell of 32 formula units, Hf26Ce6O64, with a smooth cutoff centred at 570 eV (510 in HSE06). Structures were searched with the learned potential PET-MAD, and relaxed on the forces of r²SCAN+rVV10. The cations are in one fixed quasi-random arrangement. The search for the tetragonal phase leans against forms in which Hf and Zr lose their eighth bond, so such a form can lie lower. The cell's edges are relaxed and its angles held, but for the monoclinic one. Values in r²SCAN, PBEsol, LDA and HSE06 are each relaxed again in that functional, on its own lattice. Gaps are between the last filled and the first empty level on four k-points that include Γ, after a search for lower electronic states. Optical permittivities and Born charges are by perturbation theory, on k-points that our DFT code refines. The ions' harmonic response, the stiffness and the Berry phases are by finite differences on the k-point (¼, ¼, ¼), and in HSE06 on those four points.", "definitions": "Permittivities are relative and at fixed strain, stiffnesses are at fixed field, and piezoelectric constants are the proper ones. All are those of one domain, with no part from moving walls, hopping defects or a change of phase. Axes 1, 2 and 3 are x, y and z, which lie along or near each cell's a, b and c. In the polar phase a is the long axis, and c points along the polarisation as counted from the fluorite structure. The tetragonal phase has a cell like the fluorite's, and its fourfold axis is that of its largest shift, which is usually a. d33f is along c, with the plane across it clamped. A mean is a third of the trace. The effective polar frequency is that at which one vibration with all the Born charges' strength would give the ions' part of the permittivity. The shifts are means along axis 3, for a field or a strain along it, and linearity is tested only there. Coordinations are Hoppe's effective ones.", "known_errors": ["Mean errors of r²SCAN+rVV10 against measurements at room temperature, with marks that were set beforehand: monoclinic and polar fluorites' static permittivity, 17% on 4 values (mark 25%); bulk yttria-stabilised zirconia's static permittivity, 21% on 4 values (mark 20%) and 44% on 1 change with doping, which misses; doped tetragonal and cubic films' static permittivity, 41% on 6 values (mark 25%), which misses; yttria-stabilised zirconia's optical permittivity, 9% on 1 value (mark 10%).", "For HfO2 and its alloys alone, the sizes were off by these amounts: static permittivity −31 to +145% (8 values).", "For ZrO2 and its alloys alone, the sizes were off by these amounts: static permittivity −11 to +27% (6 values); optical permittivity +9% (1 value).", "Laboratories differ by up to about half on these permittivities. Stiffnesses, piezoelectric constants, strained films and uncompensated vacancies weren't checked against measurements.", "Against denser k-meshes, in one or two doped cells, the semilocal permittivities, stiffnesses and e33 moved by 0.2% at most, and the shears' e by under 2%, but the one k-point splits tetragonal HfO2's two equal principal values by up to 6%.", "In 16 polar cells VASP, along our DFT code's patterns of shifts, differed on average by 2.9% in the ions' part of ε33, 3.7% in e33 and 0.6% in C33.", "In 3 doped hafnias, the standard deviation between two or three quasi-random arrangements was 0 to 2% in the monoclinic phase's mean static permittivity, 1 to 5% in the polar one's, 18 to 39% in the tetragonal one's and 7 to 43% in e33.", "In 5 doped zirconias, the standard deviation between two or three quasi-random arrangements was 0 to 1% in the monoclinic phase's mean static permittivity, 1 to 10% in the polar one's, 2 to 7% in the tetragonal one's and 3 to 32% in e33."], "doubts": ["Some of these results are doubtful; see the notes after them."], "phases": {"polar orthorhombic (Pca2₁)": {"mean_static_permittivity": {"r²SCAN+rVV10": 25.2, "r²SCAN": 26.0, "PBEsol": 26.8, "LDA": 25.5, "HSE06": 25.1}, "static_permittivity_11_22_33": {"r²SCAN+rVV10": [21.8, 26.0, 28.0], "r²SCAN": [22.4, 27.1, 28.5], "PBEsol": [23.2, 28.0, 29.2], "LDA": [22.1, 26.6, 27.8], "HSE06": [21.2, 25.9, 28.1]}, "mean_optical_permittivity": {"r²SCAN+rVV10": 5.16, "r²SCAN": 5.14, "PBEsol": 5.67, "LDA": 5.68, "HSE06": 4.64}, "e33_C_per_m2": {"r²SCAN+rVV10": -1.54, "r²SCAN": -1.35, "PBEsol": -1.32, "LDA": -1.4, "HSE06": -1.32}, "e31_C_per_m2": {"r²SCAN+rVV10": -1.27, "r²SCAN": -1.58, "PBEsol": -1.09, "LDA": -0.73, "HSE06": -1.63}, "e32_C_per_m2": {"r²SCAN+rVV10": -1.37, "r²SCAN": -1.35, "PBEsol": -1.22, "LDA": -1.11, "HSE06": -1.36}, "e15_C_per_m2": {"r²SCAN+rVV10": -0.12, "r²SCAN": -0.18, "PBEsol": -0.09, "LDA": 0.0, "HSE06": -0.23}, "e24_C_per_m2": {"r²SCAN+rVV10": 0.65, "r²SCAN": 0.64, "PBEsol": 0.69, "LDA": 0.73, "HSE06": 0.56}, "d33_pm_per_V": {"r²SCAN+rVV10": -2.8, "r²SCAN": -2.0, "PBEsol": -2.4, "LDA": -2.9, "HSE06": -1.8}, "d31_pm_per_V": {"r²SCAN+rVV10": -1.8, "r²SCAN": -3.4, "PBEsol": -1.5, "LDA": -0.1, "HSE06": -3.7}, "d32_pm_per_V": {"r²SCAN+rVV10": -1.8, "r²SCAN": -1.5, "PBEsol": -1.7, "LDA": -1.6, "HSE06": -1.5}, "d15_pm_per_V": {"r²SCAN+rVV10": -1.4, "r²SCAN": -2.4, "PBEsol": -1.1, "LDA": 0.0, "HSE06": -3.1}, "d24_pm_per_V": {"r²SCAN+rVV10": 7.6, "r²SCAN": 7.6, "PBEsol": 8.8, "LDA": 8.8, "HSE06": 6.6}, "d33f_pm_per_V": {"r²SCAN+rVV10": -4.03, "r²SCAN": -3.5, "PBEsol": -3.51, "LDA": -3.56, "HSE06": -3.3}, "C11_C22_C33_GPa": {"r²SCAN+rVV10": [361, 396, 384], "r²SCAN": [337, 392, 385], "PBEsol": [346, 382, 375], "LDA": [381, 405, 394], "HSE06": [332, 405, 399]}, "C23_C13_C12_GPa": {"r²SCAN+rVV10": [142, 123, 153], "r²SCAN": [140, 113, 142], "PBEsol": [141, 123, 149], "LDA": [153, 141, 167], "HSE06": [141, 108, 139]}, "C44_C55_C66_GPa": {"r²SCAN+rVV10": [86, 80, 114], "r²SCAN": [84, 74, 109], "PBEsol": [80, 74, 107], "LDA": [85, 81, 115], "HSE06": [87, 72, 109]}, "Hill_bulk_and_shear_moduli_GPa": {"r²SCAN+rVV10": [219, 102], "r²SCAN": [211, 99], "PBEsol": [214, 96], "LDA": [233, 102], "HSE06": [211, 101]}, "gap_eV": {"r²SCAN+rVV10": 2.23, "r²SCAN": 2.19, "PBEsol": 1.96, "LDA": 2.01, "HSE06": 3.93}, "lattice_constants_A": {"r²SCAN+rVV10": [5.288, 5.109, 5.132], "r²SCAN": [5.305, 5.121, 5.146], "PBEsol": [5.279, 5.106, 5.128], "LDA": [5.229, 5.068, 5.087], "HSE06": [5.301, 5.116, 5.141]}, "what_explains_them_in_r²SCAN+rVV10": {"volume_per_cation_site_A3": 34.66, "density_g_per_cm3": 9.74, "by_element": {"Ce": {"coordination": 6.8, "bond_A": 2.269, "bader_charge_e": 2.41, "mean_born_charge_e": 5.51, "shift_against_O_pm_per_MV_per_cm": 1.28, "shift_against_O_pm_per_percent_of_strain": -1.63}, "Hf": {"coordination": 6.7, "bond_A": 2.138, "bader_charge_e": 2.73, "mean_born_charge_e": 5.3, "shift_against_O_pm_per_MV_per_cm": 0.91, "shift_against_O_pm_per_percent_of_strain": -1.02}, "O": {"coordination": 3.4, "bond_A": 2.155, "bader_charge_e": -1.34, "mean_born_charge_e": -2.67}}, "largest_shear_stress_that_the_held_shape_leaves_GPa": 0.7, "anions'_mean_polar_shift_A": 0.254, "effective_polar_frequency_per_cm": 282, "ions'_part_of_the_permittivity_33": {"linear": 22.9, "between fields of ±1 MV/cm": 22.9}, "with_the_ions_clamped": {"e33_C_per_m2": 0.6, "C33_GPa": 428}, "ions'_part_of_e33_C_per_m2": {"linear": -2.14, "between strains of ±0.5%": -2.15}}}, "tetragonal (P4₂/nmc)": {"mean_static_permittivity": {"r²SCAN+rVV10": 28.9, "r²SCAN": 29.6, "PBEsol": 30.6, "LDA": 29.3, "HSE06": 28.9}, "static_permittivity's_principal_values": {"r²SCAN+rVV10": [25.6, 29.8, 31.3], "r²SCAN": [26.3, 29.6, 32.8], "PBEsol": [27.4, 31.0, 33.5], "LDA": [25.9, 29.9, 32.2], "HSE06": [24.6, 29.7, 32.4]}, "mean_optical_permittivity": {"r²SCAN+rVV10": 5.21, "r²SCAN": 5.2, "PBEsol": 5.73, "LDA": 5.74, "HSE06": 4.68}, "Hill_bulk_and_shear_moduli_GPa": {"r²SCAN+rVV10": [221, 71]}, "gap_eV": {"r²SCAN+rVV10": 2.24, "r²SCAN": 2.22, "PBEsol": 1.99, "LDA": 2.04, "HSE06": 3.92}, "lattice_constants_A": {"r²SCAN+rVV10": [5.209, 5.145, 5.147], "r²SCAN": [5.226, 5.158, 5.159], "PBEsol": [5.201, 5.14, 5.14], "LDA": [5.154, 5.096, 5.098], "HSE06": [5.225, 5.148, 5.149]}, "share_of_Hf_and_Zr_with_eight_bonds_of_those_that_vacancies_allow": {"r²SCAN+rVV10": 0.23, "r²SCAN": 0.27, "PBEsol": 0.23, "LDA": 0.23, "HSE06": 0.23}, "what_explains_them_in_r²SCAN+rVV10": {"volume_per_cation_site_A3": 34.48, "density_g_per_cm3": 9.79, "by_element": {"Ce": {"coordination": 7.6, "bond_A": 2.311, "bader_charge_e": 2.41, "mean_born_charge_e": 5.38, "shift_against_O_pm_per_MV_per_cm": 0.87}, "Hf": {"coordination": 6.6, "bond_A": 2.135, "bader_charge_e": 2.73, "mean_born_charge_e": 5.33, "shift_against_O_pm_per_MV_per_cm": 1.06}, "O": {"coordination": 3.4, "bond_A": 2.161, "bader_charge_e": -1.34, "mean_born_charge_e": -2.67}}, "largest_shear_stress_that_the_held_shape_leaves_GPa": 0.6, "anions'_mean_tetragonal_shift_along_a_b_c_A": [0.22, 0.05, 0.09], "effective_polar_frequency_per_cm": 258, "ions'_part_of_the_permittivity_33": {"linear": 25.9, "between fields of ±1 MV/cm": 26.0}}}, "monoclinic (P2₁/c)": {"not_found": "It distorted past our own limits for counting it as that phase. It ended 0.22 Å rms from the pure monoclinic phase, with 3 atoms over 0.7 Å from its sites, and 27% of the way to the tetragonal phase."}}, "changes": {"from": "HfO2, stress-free", "the polar phase's mean static permittivity": {"r²SCAN+rVV10": 4.3, "r²SCAN": 4.4, "PBEsol": 4.5, "LDA": 4.4, "HSE06": 4.3, "methods_agree_on_the_sign": "yes"}, "the polar phase's e33, in C/m²": {"r²SCAN+rVV10": -0.14, "r²SCAN": -0.08, "PBEsol": 0.02, "LDA": 0.07, "HSE06": -0.02, "methods_agree_on_the_sign": "no"}, "the polar phase's d33 with its plane clamped, in pm/V": {"r²SCAN+rVV10": -0.61, "r²SCAN": -0.4, "PBEsol": -0.09, "LDA": 0.08, "HSE06": -0.19, "methods_agree_on_the_sign": "no"}, "the tetragonal phase's mean static permittivity": {"r²SCAN+rVV10": -50.7, "r²SCAN": -92.5, "PBEsol": -54.8, "LDA": -26.9, "HSE06": -52.4, "methods_agree_on_the_sign": "yes"}}, "r²SCAN+rVV10_structure_of_the_polar_phase": {"cell_A": [[10.576, 0.0, 0.0], [0.0, 10.218, 0.0], [0.0, 0.0, 10.263]], "fractional_positions": {"Ce": "0.9884 0.9999 0.9972; 0.7617 0.4995 0.7438; 0.5109 0.7579 0.7539; 0.4951 0.4961 0.4887; 0.5096 0.2456 0.2417; 0.2596 0.4941 0.7480", "Hf": "0.9848 0.9911 0.5015; 0.0167 0.7586 0.7507; 0.0169 0.7552 0.2507; 0.9834 0.4912 0.0046; 0.9878 0.4881 0.4965; 0.0136 0.2583 0.7487; 0.0162 0.2586 0.2541; 0.7637 0.9913 0.7492; 0.7699 0.9880 0.2525; 0.7361 0.7623 0.0090; 0.7394 0.7618 0.4985; 0.7699 0.4889 0.2502; 0.7344 0.2604 0.9939; 0.7367 0.2498 0.4985; 0.4814 0.9913 0.9985; 0.4845 0.9900 0.5035; 0.5166 0.7616 0.2487; 0.4867 0.4922 0.0061; 0.5133 0.2546 0.7505; 0.2623 0.9950 0.7499; 0.2654 0.9874 0.2546; 0.2341 0.7581 0.0057; 0.2315 0.7624 0.5012; 0.2611 0.4945 0.2477; 0.2346 0.2625 0.0028; 0.2338 0.2537 0.4990", "O": "0.8636 0.8536 0.8723; 0.8860 0.8538 0.6245; 0.8693 0.8539 0.3752; 0.8806 0.8506 0.1309; 0.9422 0.5934 0.8288; 0.8368 0.5977 0.5593; 0.9347 0.5880 0.3180; 0.8186 0.5913 0.0745; 0.8711 0.3504 0.8777; 0.8874 0.3517 0.6192; 0.8692 0.3529 0.3750; 0.8857 0.3571 0.1275; 0.9259 0.0925 0.8070; 0.8174 0.0843 0.5669; 0.9357 0.0888 0.3222; 0.8133 0.0975 0.0800; 0.6222 0.9049 0.8837; 0.6364 0.8953 0.6228; 0.6166 0.8871 0.3792; 0.6335 0.8961 0.1314; 0.6849 0.6640 0.8428; 0.6033 0.6456 0.5942; 0.6767 0.6501 0.3316; 0.5689 0.6618 0.0757; 0.6090 0.3869 0.8779; 0.6355 0.3749 0.6232; 0.6310 0.3856 0.3695; 0.6383 0.3958 0.1198; 0.6841 0.1604 0.8150; 0.5665 0.1532 0.5696; 0.6846 0.1458 0.3283; 0.5712 0.1570 0.0541; 0.3571 0.8667 0.8836; 0.3777 0.8661 0.6236; 0.3654 0.8481 0.3755; 0.3862 0.8592 0.1273; 0.4372 0.5824 0.8353; 0.3402 0.6148 0.5776; 0.4286 0.5922 0.3030; 0.3160 0.5933 0.0692; 0.3692 0.3440 0.8786; 0.3803 0.3480 0.6234; 0.3556 0.3603 0.3729; 0.3773 0.3653 0.1215; 0.4307 0.0869 0.8191; 0.3161 0.0919 0.5738; 0.4290 0.0762 0.3309; 0.3243 0.1002 0.0851; 0.1175 0.8902 0.8702; 0.1317 0.8921 0.6251; 0.1157 0.8917 0.3773; 0.1406 0.8870 0.1321; 0.1839 0.6687 0.8309; 0.0830 0.6462 0.5840; 0.1794 0.6558 0.3301; 0.0682 0.6583 0.0767; 0.1104 0.3858 0.8802; 0.1281 0.3828 0.6188; 0.1154 0.3914 0.3724; 0.1329 0.3986 0.1251; 0.1747 0.1521 0.8332; 0.0691 0.1525 0.5749; 0.1834 0.1551 0.3253; 0.0744 0.1677 0.0835"}}, "notes_on_the_results": {"doubts": ["In every method the tetragonal cell has distorted with the cell's own period, and only 23 to 27% of the Hf and Zr that could have eight bonds keep them. That can halve its permittivity."]}, "run_times": ["one phase's search with PET-MAD, and its r²SCAN+rVV10 relaxations in our DFT code, 3 runs (96 atoms): 248 to 829 s each on 4 vCPUs (AMD EPYC).", "one phase's search with PET-MAD, and its r²SCAN+rVV10 relaxations in our DFT code, 3 runs (96 atoms): 236 to 469 s each on 8 vCPUs (AMD EPYC).", "r²SCAN+rVV10 relaxations and responses to fields and strains, for 2 phases, in our DFT code (96 atoms): 4,062 s on 8 vCPUs (AMD EPYC).", "the phases relaxed again in r²SCAN, in our DFT code, with steps from PET-MAD (96 atoms): 177 s on 4 vCPUs (AMD EPYC).", "r²SCAN relaxations and responses to fields and strains, for 2 phases, in our DFT code (96 atoms): 2,255 s on 8 vCPUs (AMD EPYC).", "the phases relaxed again in PBEsol, in our DFT code, with steps from PET-MAD (96 atoms): 111 s on 4 vCPUs (AMD EPYC).", "PBEsol relaxations and responses to fields and strains, for 2 phases, in our DFT code (96 atoms): 1,799 s on 8 vCPUs (AMD EPYC).", "the phases relaxed again in LDA, in our DFT code, with steps from PET-MAD (96 atoms): 171 s on 4 vCPUs (AMD EPYC).", "LDA relaxations and responses to fields and strains, for 2 phases, in our DFT code (96 atoms): 1,853 s on 8 vCPUs (AMD EPYC).", "HSE06 relaxations and responses to fields and strains, for 2 phases, in our DFT code (96 atoms): 472 s on one H100."]}